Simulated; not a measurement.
{"formula": "HfPtZn", "space_group": "P-62m", "property": "electric field gradients and quadrupole couplings", "method": {"name": "r²SCAN", "program": "dft", "known_error": "These runs use's own PAW data, which differ from the ground state's."}, "notes": ["The gradients are for atoms at rest. Vzz is the tensor's principal value of largest size. A coupling is the size of eQVzz/h, for the isotope's tabulated quadrupole moment Q (Stone, IAEA, INDC(NDS)-0833, 2021). A site's number counts its element's sites in the structure's order.", "Spin–orbit coupling is left out, which can move the gradients at and beside Hf and Pt. In our tests it moved some heavy elements' by next to nothing, and Bi's in Bi₂Se₃ by over half."], "caution": "Some of these results are doubtful; see the notes after them.", "structure": {"cell": {"a": 7.132, "c": 3.481}, "sites": [["Hf", "3f", 0.3964, 0, 0], ["Pt", "1a", 0, 0, 0], ["Pt", "2d", "1/3", "2/3", 0.5], ["Zn", "3g", 0.7327, 0, 0.5]], "relaxed_in": "r²SCAN", "starting_structure": "a calculated one from the Open Quantum Materials Database"}, "values": {"sites": {"Hf": {"Vzz_1e21_V_per_m2": -8.69, "asymmetry": 0.74, "isotope": "177Hf", "quadrupole_coupling_size_MHz": 708, "highest_NQR_line_MHz": 143}, "Pt1": {"Vzz_1e21_V_per_m2": 15.5, "asymmetry": 0.0, "Vzz_axis": "along c"}, "Pt2": {"Vzz_1e21_V_per_m2": 34.1, "asymmetry": 0.0, "Vzz_axis": "along c"}, "Zn": {"Vzz_1e21_V_per_m2": 1.58, "asymmetry": 0.11, "isotope": "67Zn", "quadrupole_coupling_size_MHz": 4.67, "highest_NQR_line_MHz": 1.4}}}, "ground_state": {"method": "r²SCAN", "program": "dft", "energy_above_hull_meV_per_atom": 31, "magnetic_order": "none"}, "notes_on_the_results": {"notes": ["By Löwdin's projections in the DFT code, Pt1's d orbitals hold 9.15 electrons, and dxy + dx²−y² − (dxz + dyz)/2 − dz² is −0.11, with z along the axis of Vzz; Pt2's d orbitals hold 8.95 electrons, and dxy + dx²−y² − (dxz + dyz)/2 − dz² is +0.02, with z along the axis of Vzz. These counts move charge from anions to cations, so they compare only between sites with like neighbours, and to about 0.03 electron. A positive imbalance makes Vzz more positive, but uneven p orbitals, which aren't counted, often outweigh it.", "The gradient at Pt1 and Pt2 is what is left of large parts that cancel.", "At Hf and Zn, a coarser mesh of k-points may change the gradient by up to a quarter, or by 0.04 × 10²¹ V/m² where it is small.", "We haven't compared a gradient at Pt1 and Pt2 with measurement, so the known error doesn't cover it.", "The remaining notes are on the crystal's structure and ground state.", "The crystal lies 31 meV per atom above another structure of this formula, one built by analogy with a form of HfPdZn, in space group Cmcm."]}, "run_times": {"this_property": ["r²SCAN single point with electric field gradients (9 atoms, 3,312 k-points): 91 s on 4 vCPUs (Intel Xeon).", "r²SCAN single point with electric field gradients on a coarser k-mesh as a check (9 atoms, 1,458 k-points): 2.5 min on 4 vCPUs (Intel Xeon).", "r²SCAN single point (9 atoms, 686 k-points): 55 s on 4 vCPUs (Intel Xeon).", "Together these used 20 vCPU-minutes."]}}